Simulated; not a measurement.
{"formula": "C12H21NO2", "space_group": "P-1", "property": "spin–orbit splittings at the band edges", "method": {"name": "r²SCAN with spin–orbit coupling", "program": "dft", "known_error": "In our tests on 11 semiconductors with no atom heavier than tellurium, r²SCAN's split-off energies were typically 5% under the measured ones (in Carrier and Wei, arXiv:cond-mat/0403409), while its gaps are usually too narrow, and its spin splittings have had only one test against measurement (Sakano et al., arXiv:1205.3005)."}, "notes": ["The bands, and so the gap, were made self-consistent with spin–orbit coupling, with no atom moved.", "The crystal has an inversion, which with time reversal keeps every level twofold, so no band's spins are split.", "Coordinates of k are in the reciprocal axes of the conventional cell.", "The remaining notes are on the crystal's structure and ground state.", "In a crystal of molecules, the gap in r²SCAN+rVV10 was typically 35 to 45% narrower than by G₀W₀ in our tests."], "values": {"r²SCAN_gap_without_the_coupling_eV": 2.94, "r²SCAN_gap_with_the_coupling_eV": 2.95, "valence_top_at": "near k = (0.5, 0, −0.17)", "conduction_bottom_at": "near k = (−0.5, 0.49, 0.42)", "valence_spin_splitting_meV": 0, "valence_spin_splitting_coefficient_α_eV_Å": 0, "conduction_spin_splitting_meV": 0, "conduction_spin_splitting_coefficient_α_eV_Å": 0}, "structure": {"cell": {"a": 5.369, "b": 8.069, "c": 13.737, "alpha": 96.32, "beta": 99.91, "gamma": 104.83}, "sites": [["C", "2i", 0.0427, 0.1022, 0.1478], ["C", "2i", 0.0836, 0.9397, 0.1835], ["C", "2i", 0.206, 0.3754, 0.0715], ["C", "2i", 0.2123, 0.1947, 0.0838], ["C", "2i", 0.258, 0.6701, 0.6076], ["C", "2i", 0.2577, 0.3983, 0.6871], ["C", "2i", 0.3041, 0.0937, 0.3627], ["C", "2i", 0.3374, 0.5037, 0.1692], ["C", "2i", 0.3284, 0.9831, 0.2688], ["C", "2i", 0.3626, 0.511, 0.6124], ["C", "2i", 0.3713, 0.4838, 0.7964], ["C", "2i", 0.4288, 0.8184, 0.5669], ["H", "2i", -0.0008, 0.3743, 0.0515], ["H", "2i", 0.0934, 0.1214, 0.7905], ["H", "2i", 0.042, 0.3689, 0.6723], ["H", "2i", 0.0589, 0.6289, 0.5609], ["H", "2i", 0.1037, 0.8497, 0.1217], ["H", "2i", 0.1721, 0.0116, 0.4019], ["H", "2i", 0.2081, 0.1926, 0.3415], ["H", "2i", 0.2354, 0.7198, 0.6818], ["H", "2i", 0.2275, 0.4637, 0.2267], ["H", "2i", 0.2596, 0.4114, 0.8454], ["H", "2i", 0.3029, 0.4153, 0.0109], ["H", "2i", 0.301, 0.2728, 0.6745], ["H", "2i", 0.3117, 0.4327, 0.5378], ["H", "2i", 0.3152, 0.6315, 0.1574], ["H", "2i", 0.3226, 0.9161, 0.5545], ["H", "2i", 0.3422, 0.6133, 0.8069], ["H", "2i", 0.3591, 0.8607, 0.2882], ["H", "2i", 0.4248, 0.9013, 0.0418], ["H", "2i", 0.4217, 0.4488, 0.3682], ["H", "2i", 0.4585, 0.7694, 0.4934], ["H", "2i", 0.5014, 0.0477, 0.2413], ["O", "2i", 0.1232, 0.8334, 0.8268], ["O", "2i", 0.493, 0.1891, 0.9808], ["N", "2i", 0.3465, 0.1067, 0.043]], "relaxed_in": "r²SCAN+rVV10", "starting_structure": "a measured one from the Crystallography Open Database"}, "ground_state": {"method": "r²SCAN+rVV10", "program": "dft", "energy_above_hull_meV_per_atom": 152, "magnetic_order": "none"}, "notes_on_the_results": {"notes": ["Without the coupling, neither edge is a threefold level that lies clear of the other bands, so no split-off energy is given.", "The remaining notes are on the crystal's structure and ground state.", "Its volume ends 5% smaller than in the measured structure from which it began. The calculation leaves out thermal and zero-point expansion."]}, "run_times": {"this_property": ["r²SCAN single point, 2 runs (72 atoms): 9 s (20 k-points) and 19 s (84 k-points) on 16 vCPUs (AMD EPYC).", "r²SCAN single point with band energies, 2 runs (72 atoms, 20 k-points): 23 s (bands at 75 k-points) and 26 s (bands at 82 k-points) on 16 vCPUs (AMD EPYC).", "r²SCAN+SOC single point with band energies (72 atoms, 20 k-points, with a search for the band edges over many further k-points): 38 s on 16 vCPUs (AMD EPYC).", "Together these used 31 vCPU-minutes."]}}